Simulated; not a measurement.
{"formula": "B8P4Br6", "space_group": "P-1", "property": "relaxed structure and formation energy", "method": {"name": "r²SCAN+rVV10", "program": "dft", "known_error": "On crystals of molecules or chains in our tests, it missed measured formation enthalpies by 0.07 eV per atom and volumes by 3% on average. Its competing phases and elements may have used any of our builds. Put on one zero, their energies agreed within 0.13 meV per atom in nine of ten, but about one magnetic run in fifty ended in another state."}, "notes": ["A learned potential took the relaxation's first steps, and DFT finished it. No distortion of lower symmetry was looked for, except any that an order of spins or orbitals brings, so the crystal may be unstable against one.", "The hull is built from a list of measured and predicted phases of these elements, in the same method. Most of those were relaxed by a learned potential and then loosely by DFT, which in a few left the potential's cell as it was.", "The cohesive energy is relative to free atoms, and not to free molecules.", "A label such as B1 counts that element's sites, in the structure's order.", "Our list of phases has no other structure of this formula, so none was compared.", "In a crystal of molecules, the gap in r²SCAN+rVV10 was typically 35 to 45% narrower than by G₀W₀ in our tests."], "values": {"formation_energy_eV_per_atom": -0.201, "energy_above_hull_meV_per_atom": 294, "cohesive_energy_eV_per_atom": 4.28, "band_gap_eV": 3.45, "gap_is_direct": false, "least_direct_gap_eV": 3.6, "density_g_per_cm3": 2.7, "volume_Å3_per_atom": 23.56, "magnetic_order": "none", "dimensions_of_bonding": 0, "is_polar": false, "nearest_neighbours_Å": {"B–B": 1.65, "B–Br": 1.91, "B–P": 1.99}, "neighbours": {"B1": "3 B (1 at 1.65 and 2 at 1.74 Å) and 2 P at 2.01 Å", "B2": "2 B at 1.75 Å, 1 Br at 1.91 Å and 2 P at 2.02 and 2.03 Å", "B3 and B4": "3 B at 1.68 to 1.75 Å, 1 Br at 1.91 Å and 1 P at 1.99 to 2.00 Å", "P1 and P2": "3 B at 1.99 to 2.03 Å and 1 P at 2.22 Å", "Br1, Br2 and Br3": "1 B at 1.91 Å"}, "lowest_mixture_of_other_formulas": [{"formula": "BBr3", "space_group": "P6_3/m", "share_of_atoms": 0.444, "formation_energy_eV_per_atom": -0.555, "structure_is_from": "the Materials Project"}, {"formula": "BP", "space_group": "F-43m", "share_of_atoms": 0.4, "formation_energy_eV_per_atom": -0.495, "structure_is_from": "the Materials Project"}, {"formula": "B6P", "space_group": "R-3m", "share_of_atoms": 0.156, "formation_energy_eV_per_atom": -0.326, "structure_is_from": "the Materials Project"}], "energy_above_that_mixture_meV_per_atom": 294}, "structure": {"cell": {"a": 7.101, "b": 7.141, "c": 8.511, "alpha": 96.83, "beta": 95.92, "gamma": 95.03}, "sites": [["B", "2i", 0.0379, 0.0583, 0.0887], ["B", "2i", 0.1528, 0.2421, 0.3594], ["B", "2i", 0.1676, 0.0147, 0.2634], ["B", "2i", 0.2415, 0.2021, 0.1757], ["P", "2i", 0.0023, 0.3277, 0.1711], ["P", "2i", 0.0972, 0.9208, 0.7144], ["Br", "2i", 0.2464, 0.3782, 0.5635], ["Br", "2i", 0.2879, 0.8006, 0.3242], ["Br", "2i", 0.471, 0.2819, 0.0922]], "relaxed_in": "r²SCAN+rVV10", "before_relaxation": {"source": "a calculated one from the Open Quantum Materials Database", "space_group": "P-1", "cell": {"a": 7.417, "b": 7.419, "c": 8.752, "alpha": 98, "beta": 96.93, "gamma": 94.36}, "sites": [["B", "2i", 0.0387, 0.0581, 0.0872], ["B", "2i", 0.1529, 0.2403, 0.3549], ["B", "2i", 0.1691, 0.0196, 0.259], ["B", "2i", 0.2346, 0.2007, 0.1741], ["P", "2i", 0.002, 0.32, 0.1712], ["P", "2i", 0.086, 0.9199, 0.7185], ["Br", "2i", 0.2451, 0.3735, 0.5566], ["Br", "2i", 0.2869, 0.8143, 0.3208], ["Br", "2i", 0.4523, 0.2837, 0.0953]]}}, "notes_on_the_results": {"notes": ["Through its 2 P, B1 shares an edge with 1 B, and corners with 2 B (B–P–B 52°). Through its 2 P and 1 Br, B2 shares an edge with 1 B, and corners with 2 B (B–P–B 51 to 52°). Through their 1 P and 1 Br, B3 and B4 each share corners with 2 B (B–P–B 51 to 52°).", "The strongest bonds, judged by their lengths, form separate B₈P₄Br₆ groups, and the shortest contact between those is P–Br at 3.60 Å.", "The formation energy is relative to α-rhombohedral B, black P (measured enthalpies usually start from red P or else from white P, which lies higher) and solid Br₂.", "No moments survive from a start with parallel spins.", "The band gap is indirect, from the zone-boundary point k = (0.5, 0, 0) to the zone-boundary point k = (0, 0.5, −0.5). The least direct gap lies at the zone-boundary point k = (0.5, −0.5, 0.5). Here k is in the reciprocal axes of the conventional cell."]}, "run_times": {"relaxation_and_ground_state": ["The learned potential PET-MAD, first guess at the structure, which DFT may not use (18 atoms): 16 s on 4 vCPUs (Intel Xeon).", "r²SCAN+rVV10 single point (18 atoms, 24 k-points, spin-polarised): 7 s on 16 vCPUs (AMD EPYC).", "r²SCAN+rVV10 relaxation, 3 runs (18 atoms): from 5 s (30 k-points, 2 steps) to 10 s (24 k-points, 8 steps) on 16 vCPUs (AMD EPYC), summing to 23 s.", "r²SCAN+rVV10 single point with band energies, 3 runs (18 atoms, 30 k-points): from 5 s (bands at 15 k-points) to 8 s (bands at 107 k-points) on 16 vCPUs (AMD EPYC), summing to 20 s.", "Together these used 14 vCPU-minutes."]}}